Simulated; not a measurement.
{"formula": "YCu2Zn10", "space_group": "Fmmm", "property": "plasma frequency and Fermi velocity", "method": {"name": "r²SCAN", "program": "The DFT code and BoltzTraP2 26.3.1", "known_error": "In our tests on 28 metals, its plasma frequencies missed the measured ones by 13% in the median and were mostly too high, most of all in the magnets Fe and FeSn, at 1.7 and 2.6 times the measured."}, "notes": ["BoltzTraP2 interpolated the bands from 9428 irreducible k-points. The sums over the Fermi surface are at 300 K, without spin–orbit coupling. The plasma frequency is Drude's, unscreened. All electrons are taken to have one mean free path λ, which isn't calculated. Correlations that make electrons heavier are left out."], "structure": {"cell": {"a": 4.962, "b": 12.379, "c": 12.407}, "sites": [["Y", "4a", 0, 0, 0], ["Cu", "8e", 0.25, 0.25, 0], ["Zn", "8d", 0.25, 0, 0.25], ["Zn", "16m", 0, 0.112, 0.3926], ["Zn", "16m", 0, 0.1792, 0.1718]], "relaxed_in": "r²SCAN", "starting_structure": "a calculated one from the Alexandria database"}, "values": {"plasma_frequency_eV": 5.38, "rms_fermi_velocity_1e5_m_per_s": 7.27, "resistivity_times_mean_free_path_1e-16_ohm_m2": 13.4, "lowest_plasma_frequency_eV": 4.88, "highest_plasma_frequency_eV": 6.04, "resistivity_times_mean_free_path_along_best_axis_1e-16_ohm_m2": 11.5, "resistivity_times_mean_free_path_along_worst_axis_1e-16_ohm_m2": 15.3}, "ground_state": {"method": "r²SCAN", "program": "dft", "energy_above_hull_meV_per_atom": 29, "magnetic_order": "none"}, "notes_on_the_results": {"notes": ["The plasma frequency is 6.04 eV along a, 5.14 along b and 4.88 along c, with a root mean square of 5.38. On their own k-mesh, these sums have 0.31 states per eV and atom at the Fermi level.", "The resistivity times λ is 11.5 × 10⁻¹⁶ Ω m² along a, 14.1 along b and 15.3 along c, with a harmonic mean of 13.4."]}, "run_times": {"this_property": ["r²SCAN single point with band energies, 18 runs (13 atoms, 256 k-points): from 9 s (bands at 82 k-points) to 58 s (bands at 1,571 k-points) on 16 vCPUs (AMD EPYC), summing to 9.6 min.", "BoltzTraP2, band interpolation and Boltzmann transport, 4 runs (13 atoms, 7 bands): from 11 s (82 irreducible k-points) to 20 s (1,323 irreducible k-points) on 4 vCPUs (AMD EPYC), summing to 60 s.", "BoltzTraP2, band interpolation and Boltzmann transport, 2 runs (13 atoms, 7 bands): 47 s (3,496 irreducible k-points) and 6.4 min (9,428 irreducible k-points) on 32 vCPUs (AMD EPYC).", "Together these used 6.5 vCPU-hours."]}}